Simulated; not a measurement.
{"formula": "Ba2In2O5", "space_group": "Ima2", "property": "point defect", "of": {"defect": "Ba on In's site", "site": ["In", "4b", 0.25, 0.5633, 0.0263]}, "method": {"name": "HSE06 supercell at one k-point, with the atoms held where r²SCAN left them after a search in PBEsol, and corrected for its size", "program": "VASP 6.6.1, with our DFT code for the band gap and the permittivities, and pydefect 0.10.1 for the correction", "known_error": "This sort of defect wasn't checked systematically, but donors' levels deeper than 0.1 eV were 0.3 eV from measured ones on average, and anion vacancies' 0.5 eV; it binds localised holes less deeply than our study in r²SCAN, by up to 2 eV in the widest gaps."}, "notes": ["This Ba has no valence electron left to give once the defect's charge is −1, so at +1 the further holes are on the host's atoms, some of which may have formed a new bond. Only the nearest neighbours are listed, so longer bonds may be left out.", "The remaining notes are on the crystal's structure and ground state.", "The gap of an oxide of Zn, Cd, In or tetravalent Sn in r²SCAN is often half the real one."], "caution": "Some of these results are doubtful; see the notes after them.", "structure": {"cell": {"a": 16.709, "b": 6.135, "c": 5.983}, "sites": [["Ba", "8c", 0.1089, 0.0153, 0], ["In", "4a", 0, 0, 0.4952], ["In", "4b", 0.25, 0.5633, 0.0263], ["O", "4b", 0.25, 0.6332, 0.3687], ["O", "8c", 0.0081, 0.7459, 0.2488], ["O", "8c", 0.1371, 0.0537, 0.4742]], "relaxed_in": "r²SCAN", "starting_structure": "a calculated one from the Materials Project"}, "values": {"host_band_gap_eV": 2.19, "stable_charges": null, "transition_levels": [{"charges": "+1/0", "above_valence_band_eV": null, "below_conduction_band_eV": null}, {"charges": "0/-1", "above_valence_band_eV": null, "below_conduction_band_eV": null}]}, "ground_state": {"method": "r²SCAN", "program": "our DFT code", "energy_above_hull_meV_per_atom": 1, "magnetic_order": "none"}, "notes_on_the_results": {"notes": ["Charges from +3 to −1 were calculated, in a supercell of 90 atoms whose images lie 12.6 Å apart. There, at one mean-value k-point, away from Γ, VASP relaxed 15 defect structures with PBEsol, and then, with r²SCAN, the best at each charge that the defect held. A relaxation stops, often at its first step in the second functional, once it is predicted to gain under 4 meV more in the first or 8 meV in the second, and that gain is counted. One that runs out of steps may have up to 50 meV left. The size correction (after Kumagai and Oba) uses a static permittivity of 13.0 to 16.7 by axis. Of two sites it is on the one that is lowest at a charge of −1, by 1.34 eV in PBEsol. Its other charges were started only there, and on another site its levels may differ.", "VASP then ran HSE06 on four of the defect's structures and on the perfect cell, with the atoms held. Those are the states that were stable in r²SCAN or might become so, and the hybrid hasn't tested any other charge. The valence-band top is the perfect cell's highest level, moved by r²SCAN's step from its k-point to the true top, and the gap of 2.2 eV is HSE06's by our DFT code.", "As the Fermi level rises through the gap, the defect's charge seems to go from +1 to 0, then −1. (+1/0) isn't settled: at a charge of 0, the study in r²SCAN, with self-interaction taken out, traps its hole, and the hybrid binds it less than that study does, and by under 0.6 eV if at all, on a structure from that study. The charge of +1 may not be stable at all, since the state at a charge of 0 may lie lower. (0/−1) isn't settled: at a charge of 0, the study in r²SCAN, with self-interaction taken out, traps its hole, and the hybrid binds it less than that study does, and by under 0.6 eV if at all, on a structure from that study. Whatever that state's energy, the charges +1 and −1 cross 0.31 eV above the valence-band top and 1.88 eV below the conduction-band bottom, so the acceptor level is at least that deep.", "Counting from the valence-band top, the study from r²SCAN's energies, in the same gap, has (0/−1) at 0.92 eV. That study's energy at a charge of 0 isn't plain r²SCAN's, whose self-interaction tends to spread a carrier. The trapped hole's energy is taken from its orbital, as calculated in the same structure without that carrier.", "At a charge of −1, it has 4 O at 2.40 to 2.75 Å, where In had 4 O at 2.04 to 2.09 Å, and lies 0.5 Å off the site, and one O atom has moved 1.2 Å away from the defect's site. At a charge of +1, it has 4 O at 2.33 to 2.82 Å, where In had 4 O at 2.04 to 2.09 Å, and lies 1.0 Å off the site, and one O atom has moved 1.8 Å off its site.", "With self-interaction taken out, the study in r²SCAN traps a hole 0.92 eV from the valence-band top, at a charge of 0. Methods can differ by half an eV or more on such a carrier, even on one structure.", "These further numbers aren't settled. A state at a charge of 0 isn't counted, since a carrier is bound less than in r²SCAN with its self-interaction taken out. If it is counted, then by HSE06's own states, at +1, 0 and −1, (+1/0) lies 0.03 eV above the valence-band top, and (0/−1) lies 0.58 eV above the valence-band top.", "No starting structure put a second hole into the first one's distortion, so a state with two may lie lower than any here, which would deepen its level or add one.", "The remaining notes are on the crystal's structure and ground state.", "Learned potentials relaxed some other structures of this formula and put them higher, and DFT didn't calculate them, so one may still be lower."]}, "run_times": {"this_property": ["Our DFT code, r²SCAN single point (18 atoms, 32 k-points): 19 s on 4 vCPUs (Intel Xeon Platinum 8375C).", "Our DFT code, HSE06 single point (18 atoms, 64 k-points): 1.8 min on 16 vCPUs (AMD EPYC).", "Our DFT code, r²SCAN single point with band energies (18 atoms, 64 k-points, bands at 4 k-points): 21 s on 4 vCPUs (AMD EPYC).", "Our DFT code, r²SCAN DFPT Γ-point phonons, permittivity and Born charges with their ground state (18 atoms, 72 k-points, further k-points of its own for the field's response): 2.1 min on 16 vCPUs (Intel Xeon).", "pydefect, finite-size charge corrections, 26 runs: 2 to 4 s each on 4 vCPUs, summing to 62 s.", "Its runs, timed or not, include those on the perfect crystal, and the semilocal search for the defect's structures."]}}